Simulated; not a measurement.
{"formula": "CaSb4Te7", "space_group": "P-3m1", "property": "band gap", "method": {"name": "HSE06, without phonons or spin–orbit coupling, but for the values that name the coupling", "program": "dft"}, "notes": ["The change that spin–orbit coupling makes to the gap is from HSE06 made self-consistent with it.", "The gap with the coupling is the one to compare with measurement.", "In our tests on 16 gaps under 4 eV, HSE06 with the coupling was 0.2 eV narrower than measured on average, and it can be 1 eV narrower in an ionic crystal."], "caution": "Some of these results are doubtful; see the notes after them.", "values": {"band_gap_eV": 0.61, "gap_type": "direct", "valence_top_at": "Γ", "conduction_bottom_at": "Γ", "least_direct_gap_eV": 0.61, "band_gap_with_spin_orbit_eV": 0.16, "least_direct_gap_with_spin_orbit_eV": 0.16}, "structure": {"cell": {"a": 4.317, "c": 24.433}, "sites": [["Ca", "1a", 0, 0, 0], ["Sb", "2d", "1/3", "2/3", 0.1604], ["Sb", "2d", "1/3", "2/3", 0.4197], ["Te", "1b", 0, 0, 0.5], ["Te", "2c", 0, 0, 0.2282], ["Te", "2d", "1/3", "2/3", 0.6491], ["Te", "2d", "1/3", "2/3", 0.9218]], "relaxed_in": "r²SCAN+rVV10", "starting_structure": "a calculated one, made by putting other elements into a structure from the Materials Project or the Crystallography Open Database and relaxing it with the learned potential PET-OMat"}, "ground_state": {"method": "r²SCAN+rVV10", "program": "dft", "energy_above_hull_meV_per_atom": 21, "band_gap_eV": 0.45, "band_gap_with_spin_orbit_eV": 0.0, "magnetic_order": "none"}, "notes_on_the_results": {"notes": ["In so narrow a gap the coupling may have inverted the bands, which this calculation doesn't check."], "on_the_method": {"known_error": "In our tests on 27 semiconductors to which it gave under 1 eV, HSE06 missed the measured gap by 0.2 eV on average."}}, "run_times": {"this_property": ["HSE06 single point with band energies, 3 runs (12 atoms): from 23 s (16 k-points, bands at 3 k-points) to 55 s (98 k-points, bands at 3 k-points) on 16 vCPUs (AMD EPYC), summing to 1.8 min.", "HSE06+SOC single point (12 atoms, 25 k-points): 2.4 min on 16 vCPUs (AMD EPYC).", "HSE06+SOC single point with band energies, 4 runs (12 atoms, 25 k-points): from 4.1 min (bands at 4 k-points) to 5.2 min (bands at 9 k-points) on 16 vCPUs (AMD EPYC), summing to 18 min.", "Together these used 6.0 vCPU-hours."]}}